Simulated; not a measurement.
{"formula": "Ni4ZnAl3", "space_group": "P4/mmm", "property": "relaxed structure and formation energy", "method": {"name": "r²SCAN", "program": "dft", "known_error": "On alloys and other crystals with few anions or none in our tests, it missed measured formation enthalpies by 0.05 eV per atom and volumes by 1.5% on average. Its competing phases and elements may have used one too. Put on one zero, their energies agreed within 0.13 meV per atom in nine of ten, but about one magnetic run in fifty ended in another state."}, "notes": ["A learned potential took the relaxation's first steps, and DFT finished it. No distortion of lower symmetry was looked for, except any that an order of spins or orbitals brings, so the crystal may be unstable against one.", "The hull is built from a list of measured and predicted phases of these elements, in the same method. Most of those were relaxed by a learned potential and then loosely by DFT, which in a few left the potential's cell as it was.", "In our tests the cohesive energies of 22 transition metals missed by 0.4 eV per atom on average, and a compound carries its elements' errors in proportion.", "The states at the Fermi level are averaged over about 0.1 eV.", "A label such as Ni1 counts that element's sites, in the structure's order.", "The formation energy is relative to ferromagnetic fcc Ni, hcp Zn and fcc Al.", "Our list of phases has no other structure of this formula, so none was compared."], "structure": {"cell": {"a": 2.86, "c": 11.436}, "sites": [["Ni", "2g", 0, 0, 0.1273], ["Ni", "2g", 0, 0, 0.3745], ["Zn", "1c", 0.5, 0.5, 0], ["Al", "1d", 0.5, 0.5, 0.5], ["Al", "2h", 0.5, 0.5, 0.2488]], "relaxed_in": "r²SCAN", "before_relaxation": {"source": "a calculated one from the Alexandria database", "space_group": "P4/mmm", "cell": {"a": 2.868, "c": 11.773}, "sites": [["Ni", "2g", 0, 0, 0.1301], ["Ni", "2g", 0, 0, 0.3758], ["Zn", "1c", 0.5, 0.5, 0], ["Al", "1d", 0.5, 0.5, 0.5], ["Al", "2h", 0.5, 0.5, 0.2509]]}}, "values": {"formation_energy_eV_per_atom": -0.571, "energy_above_hull_meV_per_atom": 1, "cohesive_energy_eV_per_atom": 4.43, "band_gap_eV": 0.0, "states_at_fermi_level_per_eV_per_atom": 0.44, "unenhanced_sommerfeld_coefficient_mJ_per_K2_per_mol_of_atoms": 1.04, "density_g_per_cm3": 6.76, "volume_Å3_per_atom": 11.69, "magnetic_order": "none", "dimensions_of_bonding": 3, "is_polar": false, "nearest_neighbours_Å": {"Ni–Al": 2.45, "Ni–Zn": 2.49}, "neighbours": {"Ni1": "4 Al at 2.45 Å, 4 Zn at 2.49 Å and 6 Ni (1 at 2.83, 4 at 2.86 and 1 at 2.91 Å)", "Ni2": "8 Al at 2.48 Å and 6 Ni (1 at 2.83, 4 at 2.86 and 1 at 2.87 Å)", "Zn": "8 Ni at 2.49 Å, 2 Al at 2.85 Å and 4 Zn at 2.86 Å", "Al1": "8 Ni at 2.48 Å and 6 Al (4 at 2.86 and 2 at 2.87 Å)", "Al2": "8 Ni (4 at 2.45 and 4 at 2.48 Å), 1 Zn at 2.85 Å and 5 Al (4 at 2.86 and 1 at 2.87 Å)"}, "lowest_mixture_of_other_formulas": [{"formula": "Ni3ZnAl2", "space_group": "P4/mmm", "share_of_atoms": 0.75, "formation_energy_eV_per_atom": -0.537, "structure_is_from": "Alexandria"}, {"formula": "NiAl", "space_group": "Pm-3m", "share_of_atoms": 0.25, "formation_energy_eV_per_atom": -0.676, "structure_is_from": "the Materials Project"}], "energy_above_that_mixture_meV_per_atom": 1}, "notes_on_the_results": {"notes": ["The relaxed crystal is itself among the listed phases, one from Alexandria.", "No lower state came from starting with parallel or opposed spins. The first, coarse run had moments, which died in the relaxation."]}, "run_times": {"relaxation_and_ground_state": ["The learned potential PET-OMat, first guess at the structure, which DFT may not use (8 atoms): 8 s on 4 vCPUs (AMD EPYC).", "r²SCAN single point, 12 runs: from 7 s (8 atoms, 324 k-points, light settings) to 23 s (16 atoms, 216 k-points, spin-polarised, light settings) on 4 vCPUs (AMD EPYC), summing to 2.6 min.", "r²SCAN single point (16 atoms, 200 k-points, spin-polarised, light settings): 13 s on 16 vCPUs (Intel Xeon).", "r²SCAN relaxation, 3 runs (8 atoms): from 10 s (392 k-points, spin-polarised, 6 steps) to 10 s (864 k-points, 6 steps) on 16 vCPUs, summing to 30 s.", "r²SCAN single point with band energies (8 atoms, 484 k-points, bands at 207 k-points): 18 s on 4 vCPUs (AMD EPYC).", "Together these used 24 vCPU-minutes."]}}